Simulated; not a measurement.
{"material": "amorphous In₅Se₉₅", "family": "infrared chalcogenide glasses", "design": {"base": "Se", "second": "In", "second_percent": 5, "third": null, "third_percent": 0, "fourth": null, "fourth_percent": 0}, "nominal_atomic_percent": {"In": 5.0, "Se": 95.0}, "method": "One cell of this glass, which learned potentials quenched from the melt and DFT then relaxed. One cell's values scatter about the glass's. The melts were cooled under a load, which was chosen to bring six trial glasses near their measured densities. So fast a quench leaves more disorder than a real glass has, and the composition may really crystallise or unmix. VASP then calculated the cells in r²SCAN+rVV10 at one k-point, without spin. A cell counts as relaxed if no force is over 0.15 eV/Å. A learned potential proposes how the ions follow a strain or a field, and directions in which it slides are pinned. That can leave one cell's modulus a fifth too high. The moduli are Voigt's averages, an upper bound. Neighbours are counted within 0.4 Å of the sum of their covalent radii but not across four-membered rings, and their means are over the atoms. The mean bond length averages each kind of bond's median. The formation energy is from the elements' crystals and molecules, whose runs had their own cutoff and k-meshes, with no correction. The electrons' responses are plain r²SCAN's. The spectrum is of independent electrons on a finer mesh, with the empty bands raised by HSE06's shift. Tauc's line is fitted where α is 100,000 to 400,000 per cm. The index is at 1550 nm, from that spectrum alone. The index leaves out the defects' absorption, below the Tauc gap or under 0.25 eV in r²SCAN. A nearly gapless cell's index can be a fifth from the others'.", "check_against_measurements": {"summary": "Against measurements on chalcogenide films and glasses, this method's mean error, and its root-mean-square error in a change, were: density 3% low and 4% (32 cases, and 1 with no value); Young's modulus 14% low and 20% (32 cases); index 7% high and 11% (18 cases); dielectric constant κ 4% high and 24% (8 cases, and 2 with no value); Tauc gap 22% low and 29% (27 cases). Over amorphous materials of all sorts, they were 1% high and 2% for 50 bond lengths, and 1% high and 13% for 53 coordination numbers. Between like materials the Tauc gap did no better than predicting no change. There were too few cases to judge dielectric constant κ. No formation energy or thermal conductivity was compared.", "properties": {"density": {"bar": "met", "least_change_taken_as_resolved": "10%"}, "Young's modulus": {"bar": "missed, with an error in a change of 20%, against a bar of 13% and 44% for predicting no change", "least_change_taken_as_resolved": "22%"}, "refractive index": {"bar": "missed, with an error in a change of 11%, against a bar of 3.5% and 22% for predicting no change", "least_change_taken_as_resolved": "13%"}, "mean bond length": {"bar": "missed, with an error in a change of 2.7% among films, against a bar of 2% and 22% for predicting no change", "least_change_taken_as_resolved": "4%"}, "mean coordination number": {"bar": "missed, with an error in a change of 13% (15% among films), against a bar of 10% and 69% for predicting no change", "least_change_taken_as_resolved": "17%"}}, "failed": {"Tauc gap, between like materials": "an error in a change of 29%, against a bar of 9% and 24% for predicting no change"}}, "atoms_in_the_cell": {"In": 4, "Se": 94}, "density_g_per_cm3": 4.428, "youngs_modulus_gpa": 13.229, "mean_coordination": 2.102, "mean_bond_length_angstrom": 2.406, "formation_energy_ev_per_atom": 0.04, "bulk_modulus_gpa": 11.593, "shear_modulus_gpa": 5.05, "failures": [], "structure_from_the_learned_potential": {"cubic_cell_side_angstrom": 14.388, "positions_angstrom": {"In": [[11.384, 14.313, 12.465], [13.548, 2.535, 11.412], [0.523, 13.472, 12.434], [0.185, 2.024, 0.514]], "Se": [[6.629, 0.662, 5.395], [5.755, 8.88, 2.128], [12.536, 3.698, 5.323], [0.102, 6.773, 11.548], [8.07, 10.06, 14.274], [3.379, 3.122, 6.515], [11.365, 2.509, 12.827], [12.504, 12.466, 6.619], [1.722, 8.36, 6.305], [13.587, 8.265, 3.108], [2.179, 0.38, 9.158], [8.871, 13.653, 13.2], [5.446, 14.113, 2.083], [13.378, 14.101, 0.136], [3.915, 7.959, 9.661], [0.479, 11.598, 8.328], [14.386, 7.259, 9.333], [14.211, 5.02, 8.395], [6.392, 1.958, 12.523], [2.661, 8.802, 12.906], [11.861, 11.133, 10.261], [14.261, 13.296, 3.473], [8.354, 10.556, 11.905], [2.078, 1.542, 2.332], [5.358, 12.108, 7.962], [9.869, 11.902, 9.21], [7.665, 6.135, 12.18], [12.678, 7.305, 0.008], [3.619, 9.044, 7.467], [4.462, 0.853, 8.917], [10.688, 2.049, 1.518], [6.121, 10.349, 11.328], [1.83, 6.268, 5.184], [2.883, 0.06, 12.974], [6.004, 1.634, 3.284], [5.95, 7.066, 6.127], [1.951, 13.119, 7.427], [9.698, 14.163, 9.647], [11.109, 9.041, 7.524], [3.268, 5.044, 7.924], [12.457, 5.974, 5.828], [7.073, 10.635, 7.646], [4.909, 11.619, 4.686], [9.887, 7.985, 9.268], [12.265, 6.318, 12.322], [3.978, 12.442, 13.656], [10.114, 9.343, 0.666], [9.178, 6.106, 8.045], [9.056, 13.552, 2.944], [3.851, 5.331, 13.228], [13.403, 0.069, 10.531], [5.636, 13.503, 9.937], [10.165, 2.941, 8.011], [11.777, 7.007, 3.789], [3.747, 13.284, 3.49], [4.518, 4.298, 11.246], [7.863, 1.118, 14.151], [0.031, 5.959, 0.856], [2.194, 11.755, 0.655], [4.635, 7.548, 13.133], [10.055, 4.26, 1.76], [13.217, 10.074, 4.73], [9.55, 9.329, 5.796], [7.935, 2.751, 10.917], [2.749, 6.523, 3.013], [6.713, 2.676, 6.535], [13.446, 14.23, 5.521], [1.266, 2.176, 6.342], [4.26, 4.716, 2.88], [11.42, 11.268, 1.141], [13.33, 4.053, 1.686], [6.818, 5.9, 7.979], [7.892, 6.529, 0.109], [0.228, 3.114, 4.36], [0.764, 11.301, 4.297], [9.261, 4.284, 12.047], [6.983, 6.091, 4.226], [3.439, 3.185, 1.305], [7.69, 8.075, 3.216], [10.916, 0.757, 7.764], [7.707, 4.502, 1.254], [4.297, 9.495, 3.862], [8.882, 3.457, 6.099], [12.5, 4.221, 9.729], [1.354, 2.759, 12.709], [6.166, 8.383, 9.857], [2.513, 4.227, 9.979], [8.573, 11.424, 5.897], [2.46, 9.456, 0.791], [1.835, 10.667, 10.132], [10.113, 1.104, 3.635], [10.719, 11.911, 3.275], [11.37, 11.595, 12.479], [0.354, 10.91, 11.915]]}}, "structure_relaxed_by_dft": {"cubic_cell_side_angstrom": 14.352, "positions_angstrom": {"In": [[11.428, 14.274, 12.415], [13.585, 2.528, 11.124], [0.507, 13.382, 12.497], [0.173, 2.056, 0.44]], "Se": [[6.496, 0.545, 5.454], [5.637, 8.837, 2.202], [12.302, 3.729, 5.076], [0.32, 6.389, 11.491], [7.951, 9.979, 0.01], [3.361, 3.044, 6.481], [11.434, 2.519, 12.591], [12.696, 12.122, 6.989], [1.66, 8.232, 6.271], [13.668, 8.145, 2.857], [2.286, 0.352, 9.291], [8.811, 13.72, 13.239], [5.529, 13.944, 2.033], [13.313, 14.065, 0.213], [3.844, 7.897, 9.64], [1.091, 11.437, 7.919], [0.346, 7.288, 9.372], [0.173, 5.166, 8.184], [6.328, 2.091, 12.793], [2.688, 8.87, 12.77], [11.509, 11.05, 10.191], [14.272, 13.237, 3.76], [8.188, 10.605, 12.028], [2.078, 1.573, 2.273], [5.236, 12.022, 8.013], [9.476, 11.951, 9.349], [7.746, 6.269, 12.172], [12.637, 7.325, 14.114], [3.602, 8.904, 7.43], [4.59, 0.876, 8.994], [10.778, 2.137, 1.604], [5.989, 10.342, 11.359], [1.655, 6.148, 5.153], [2.819, 0.276, 12.869], [6.177, 1.481, 3.273], [6.0, 7.022, 6.2], [1.802, 13.632, 7.262], [9.594, 14.204, 9.9], [11.075, 9.045, 7.473], [3.534, 4.991, 7.844], [12.103, 6.022, 5.523], [6.892, 10.494, 7.558], [4.736, 11.59, 4.702], [9.883, 8.087, 9.313], [12.364, 6.257, 12.036], [4.073, 12.58, 13.585], [10.021, 9.162, 0.671], [9.205, 6.128, 8.19], [9.127, 13.477, 3.044], [3.899, 5.41, 13.202], [13.501, 14.335, 10.44], [5.688, 13.413, 9.955], [9.875, 2.99, 8.156], [11.704, 7.032, 3.433], [3.701, 13.215, 3.337], [4.681, 4.391, 11.257], [7.873, 1.15, 14.322], [0.068, 6.028, 0.646], [2.173, 11.907, 0.41], [4.656, 7.645, 13.16], [9.667, 4.127, 2.279], [13.226, 9.801, 4.607], [9.422, 9.229, 5.819], [7.8, 2.746, 11.064], [2.633, 6.451, 3.023], [6.601, 2.611, 6.505], [13.3, 13.952, 5.904], [1.133, 2.378, 6.391], [4.258, 4.74, 2.839], [11.373, 11.048, 1.181], [13.193, 4.143, 1.353], [6.868, 5.863, 8.054], [7.843, 6.515, 0.205], [0.108, 3.149, 4.32], [0.759, 11.187, 4.417], [9.207, 4.413, 11.934], [7.001, 6.065, 4.263], [3.467, 3.192, 1.268], [7.606, 8.093, 3.281], [10.917, 0.9, 8.179], [7.565, 4.43, 1.242], [4.156, 9.441, 3.908], [8.827, 3.276, 6.1], [12.742, 4.194, 9.276], [1.401, 2.718, 12.575], [6.106, 8.374, 9.879], [2.692, 4.3, 9.922], [8.432, 11.331, 5.846], [2.235, 9.578, 0.636], [2.036, 11.046, 10.062], [10.519, 0.925, 3.601], [10.636, 11.698, 3.301], [11.36, 11.574, 12.459], [0.273, 10.895, 11.578]]}}, "run_times": ["melt and quench on a learned NEP in LAMMPS, and an anneal on PET-MAD-S 1.6, 6 runs (97 to 101 atoms): 632 to 754 s each on 4 vCPUs (Intel Xeon).", "r²SCAN+rVV10 relaxation in VASP, 6 runs (97 to 101 atoms): 517 to 2,934 s each on 16 vCPUs (AMD EPYC, Intel Xeon).", "a step, with no result, 4 runs: 78 to 131 s each on 16 vCPUs (AMD EPYC, Intel Xeon).", "r²SCAN+rVV10 elastic constants in VASP, 6 runs (97 to 101 atoms): 697 to 1,843 s each on 16 vCPUs (AMD EPYC, Intel Xeon).", "HSE06 levels in VASP, 4 runs (97 to 101 atoms): 195 to 1,362 s each on 16 vCPUs (AMD EPYC, Intel Xeon).", "r²SCAN optical spectrum in VASP, 4 runs (97 to 101 atoms): 491 to 1,250 s each on 16 vCPUs (AMD EPYC, Intel Xeon)."]}